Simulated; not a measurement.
{"formula": "Ca2Cd3O5", "space_group": "C2/m", "property": "electric field gradients and quadrupole couplings", "method": {"name": "r²SCAN", "program": "dft", "known_error": "In our tests on 74 crystals, 83 quadrupole couplings of various elements lay typically 10% from the measured ones, and within 25% four times in five, though small ones can be far off."}, "notes": ["The gradients are for atoms at rest. Vzz is the tensor's principal value of largest size. A coupling is the size of eQVzz/h, for the isotope's tabulated quadrupole moment Q (Stone, IAEA, INDC(NDS)-0833, 2021). A site's number counts its element's sites in the structure's order.", "The remaining notes are on the crystal's structure and ground state.", "The gap of an oxide of Zn, Cd, In or tetravalent Sn in r²SCAN is often half the real one."], "caution": "Some of these results are doubtful; see the notes after them.", "structure": {"cell": {"a": 10.53, "b": 4.754, "c": 10.612, "beta": 90.05}, "sites": [["Ca", "4i", 0.0507, 0, 0.3499], ["Ca", "4i", 0.1503, 0, 0.0497], ["Cd", "4i", 0.2476, 0, 0.7487], ["Cd", "4i", 0.3492, 0, 0.4496], ["Cd", "4i", 0.4513, 0, 0.1507], ["O", "4i", 0.0491, 0, 0.8502], ["O", "4i", 0.1503, 0, 0.5501], ["O", "4i", 0.2522, 0, 0.2497], ["O", "4i", 0.3499, 0, 0.949], ["O", "4i", 0.4489, 0, 0.6492]], "relaxed_in": "r²SCAN", "starting_structure": "a calculated one from the Open Quantum Materials Database"}, "values": {"sites": {"Ca1": {"Vzz_1e21_V_per_m2": 0.39, "asymmetry": 0.35, "isotope": "43Ca", "quadrupole_coupling_size_MHz": 0.381, "highest_NQR_line_MHz": 0.081}, "Ca2": {"Vzz_1e21_V_per_m2": 0.17, "asymmetry": 0.53, "isotope": "43Ca", "quadrupole_coupling_size_MHz": 0.167, "highest_NQR_line_MHz": 0.035}, "Cd1": {"Vzz_1e21_V_per_m2": 1.38, "asymmetry": 0.43}, "Cd2": {"Vzz_1e21_V_per_m2": 1.36, "asymmetry": 0.48}, "Cd3": {"Vzz_1e21_V_per_m2": -2.54, "asymmetry": 0.07}, "O1": {"Vzz_1e21_V_per_m2": -4.67, "asymmetry": 0.92, "Vzz_axis": "towards a neighbouring Ca", "isotope": "17O", "quadrupole_coupling_size_MHz": 2.89, "highest_NQR_line_MHz": 0.775}, "O2": {"Vzz_1e21_V_per_m2": 2.74, "asymmetry": 0.07, "Vzz_axis": "along b (towards a neighbouring Cd)", "isotope": "17O", "quadrupole_coupling_size_MHz": 1.7, "highest_NQR_line_MHz": 0.509}, "O3": {"Vzz_1e21_V_per_m2": 2.66, "asymmetry": 0.13, "Vzz_axis": "along b (towards a neighbouring Cd)", "isotope": "17O", "quadrupole_coupling_size_MHz": 1.65, "highest_NQR_line_MHz": 0.492}, "O4": {"Vzz_1e21_V_per_m2": -4.78, "asymmetry": 0.86, "Vzz_axis": "along b (towards a neighbouring Ca)", "isotope": "17O", "quadrupole_coupling_size_MHz": 2.96, "highest_NQR_line_MHz": 0.799}, "O5": {"Vzz_1e21_V_per_m2": -6.32, "asymmetry": 0.07, "Vzz_axis": "along b (towards a neighbouring Ca)", "isotope": "17O", "quadrupole_coupling_size_MHz": 3.91, "highest_NQR_line_MHz": 1.17}}}, "ground_state": {"method": "r²SCAN", "program": "dft", "energy_above_hull_meV_per_atom": 0, "magnetic_order": "none"}, "notes_on_the_results": {"notes": ["By Löwdin's projections, O1's p orbital along the axis of Vzz holds 1.77 electrons, and the two across it 1.71 each on average; O4's p orbital along the axis of Vzz holds 1.77 electrons, and the two across it 1.71 each on average; O5's p orbital along the axis of Vzz holds 1.80 electrons, and the two across it 1.71 each on average. These counts move charge from anions to cations, so they compare only between sites with like neighbours, and to about 0.03 electron. In our tests an imbalance of under 0.2 electron followed the gradient poorly.", "Where the asymmetry is near 1, Vzz's sign and axis say little."]}, "run_times": {"this_property": ["r²SCAN single point with electric field gradients (20 atoms, 160 k-points): 14 s on 16 vCPUs (Intel Xeon).", "r²SCAN single point (20 atoms, 160 k-points): 14 s on 16 vCPUs (Intel Xeon).", "Together these used 7.5 vCPU-minutes."]}}